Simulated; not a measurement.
{"formula": "KNbO3", "space_group": "Amm2", "property": "lattice thermal conductivity", "of": {"temperature_K": 300}, "method": {"name": "harmonic phonons by finite displacements in r²SCAN", "program": "Our DFT code for the forces and phonopy 4.13 for the interpolation, with our own scripts for the force constants and sums", "known_error": "In our tests of r²SCAN, 11 of 136 crystals with a measured structure had an imaginary mode, and in 7 crystals whose lowest mode was at 20i to 73i cm⁻¹, VASP's lay within 9 cm⁻¹ of it."}, "notes": ["The remaining notes are on the crystal's structure and ground state.", "The gap in r²SCAN is typically 20 to 30% too narrow, by our tests."], "caution": "Some of these results are doubtful; see the notes after them.", "structure": {"cell": {"a": 3.966, "b": 5.716, "c": 5.742}, "sites": [["K", "2a", 0, 0, 0], ["Nb", "2b", 0.5, 0, 0.4854], ["O", "2a", 0, 0, 0.5226], ["O", "4e", 0.5, 0.2463, 0.2703]], "relaxed_in": "r²SCAN", "starting_structure": "a measured one from the Crystallography Open Database"}, "values": {"conductivity_W_per_m_K": null}, "ground_state": {"method": "r²SCAN", "program": "our DFT code", "energy_above_hull_meV_per_atom": 0, "magnetic_order": "none"}, "notes_on_the_results": {"notes": ["No conductivity was calculated, since the Boltzmann equation needs every phonon to be real.", "There are imaginary modes at 1 of the 8 wavevectors that were calculated. The lowest calculated mode is 39i cm⁻¹ at Γ. It has 60% of its kinetic energy on O and 39% on Nb, and moves the atoms mostly along a. O moves furthest. So the crystal would distort at 0 K, unless zero-point motion prevents it. Heat can make such a structure stable, which harmonic phonons can't show."]}, "run_times": {"this_property": ["Our DFT code, r²SCAN single point, 44 runs: from 13 s (5 atoms, 432 k-points) to 38 s (10 atoms, 216 k-points) on 4 vCPUs (AMD EPYC), summing to 20 min.", "Our DFT code, r²SCAN single point, 17 runs (20 atoms, 108 k-points): 14 to 20 s each on 16 vCPUs (AMD EPYC), summing to 4.7 min.", "Our DFT code, r²SCAN DFPT permittivity and Born charges with their ground state (5 atoms, 128 k-points, further k-points of its own for the field's response): 31 s on 4 vCPUs (AMD EPYC).", "phonopy, phonon spectrum and thermal properties from given force constants (5 atoms): 2 s on 4 vCPUs (AMD EPYC).", "phonopy, phonon density of states from given force constants (5 atoms): 1 s on 4 vCPUs (AMD EPYC).", "Together these used 2.6 vCPU-hours."]}}